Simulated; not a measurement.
{"formula": "AlN", "space_group": "F-43m", "property": "relaxed structure and ground state", "method": {"name": "BLYP", "program": "dft", "in_general": "The crystal is relaxed with density functional theory in a plane-wave PAW code, using BLYP, a GGA functional, with spin. DFT starts from a learned potential's guess (PET-MAD or PET-OMat) where that lies near the starting structure, and from the starting structure too where the guess goes far. A few collinear magnetic orders are tried wherever a moment survives, and the relaxation keeps the starting symmetry unless such an order lowers it. All this is at 0 K, for perfectly ordered crystals, without zero-point energy, spin–orbit coupling, a Hubbard U or long-range dispersion forces."}, "values": {"volume_Å3_per_atom": 10.83, "density_g_per_cm3": 3.14, "formation_energy_eV_per_atom": -1.523, "band_gap_eV": 3.66, "least_direct_gap_eV": 4.14, "magnetic_order": "none"}, "structure": {"cell": {"a": 4.425}, "sites": [["Al", "4a", 0, 0, 0], ["N", "4c", 0.25, 0.25, 0.25]], "relaxed_in": "BLYP", "starting_structure": "a calculated one from the Materials Cloud three-dimensional crystals database, as copied in the data set Massive Atomic Diversity", "before_relaxation": {"space_group": "F-43m", "cell": {"a": 4.378}, "sites": [["Al", "4a", 0, 0, 0], ["N", "4c", 0.25, 0.25, 0.25]]}}, "notes_on_the_results": {"notes": ["Relaxed AlN: space group F-43m, 2 atoms in the primitive cell, 10.83 Å³ per atom, 3.14 g/cm³", "Neighbours: Al has 4 N at 1.92 Å [AlN₄ tetrahedron]. N has 4 Al at 1.92 Å. The shortest Al–Al distance is 3.13 Å.", "Formation energy: −1.523 eV per atom, from fcc Al (space group Fm-3m) and N₂ molecules.", "Magnetism: no moments survive from a start with parallel spins.", "Band gap (BLYP): 3.66 eV, indirect, from Γ to X. The least direct gap is 4.14 eV, at Γ."]}, "run_times": {"this_calculation": ["BLYP single point, 2 runs (2 atoms): 1 s (12×12×12 k-mesh) and 2 s (432 k-points, spin-polarised) on 4 vCPUs (AMD EPYC).", "BLYP relaxation (2 atoms, 432 k-points, 5 steps): 3 s on 4 vCPUs (AMD EPYC).", "BLYP single point with band energies, 3 runs (2 atoms, 432 k-points): from 1 s (bands at 96 k-points) to 1 s (bands at 6 k-points) on 4 vCPUs (Intel Xeon), summing to 3 s.", "Together these used 36 vCPU-seconds."]}}